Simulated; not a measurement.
{"formula": "Tl2Cd2(SO4)3", "space_group": "P2_13", "property": "the elastic constants, and the bulk, shear and Young's moduli, in HSE06", "method": {"name": "small strains in HSE06, starting from the crystal as relaxed in HSE06", "program": "dft", "run_in": "HSE06", "in_general": "The crystal is relaxed in HSE06, with D3 dispersion if its ground state is in HSE06+D3 or has layers, chains or molecules, and strained slightly along each independent direction, in its magnetic order. Each cell's atoms are relaxed on a coarse k-mesh, and r²SCAN's change of stress on a fine one corrects for that, except in magnetic, correlated or nearly gapless insulators. The moduli are Hill's means at 0 K. The DFT code relaxes the crystal and each strained cell's atoms, and gives the stresses. Our own scripts combine them and fit the constants."}, "structure": {"cell": {"a": 10.524}, "sites": [["Tl", "4a", 0.0531, 0.0531, 0.0531], ["Tl", "4a", 0.8182, 0.8182, 0.8182], ["Cd", "4a", 0.3311, 0.3311, 0.3311], ["Cd", "4a", 0.5892, 0.5892, 0.5892], ["S", "12b", 0.0145, 0.2237, 0.375], ["O", "12b", -0.0089, 0.5923, 0.1752], ["O", "12b", 0.0124, 0.0673, 0.7361], ["O", "12b", 0.0322, 0.8115, 0.2228], ["O", "12b", 0.0884, 0.8541, 0.7556]], "relaxed_in": "HSE06", "starting_structure": "a measured one from the Crystallography Open Database"}, "values": {"bulk_modulus_in_HSE06_in_GPa": null, "shear_modulus_in_HSE06_in_GPa": null, "Young's_modulus_in_HSE06_in_GPa": null}, "notes_on_the_results": {"notes": ["There are no elastic constants in HSE06. The strained cells are first relaxed in r²SCAN, from the hybrid's structure. There a strain of about 1% moves atoms by up to 0.50 Å, too far for the stresses to be taken as linear in it. So in that functional, and at that lattice, the crystal is very soft along that motion, or unstable."]}, "run_times": {"this_calculation": ["r²SCAN relaxation in a fixed cell for the elastic constants, 2 runs (76 atoms, 3×3×3 k-mesh): 3.3 min (9 steps) and 41 min (27 steps) on 16 vCPUs.", "r²SCAN relaxation in a fixed cell for the elastic constants, unconverged (76 atoms, 3×3×3 k-mesh, 30 steps): 44 min on 16 vCPUs (Intel Xeon).", "r²SCAN single point for the elastic constants (76 atoms, 3×3×3 k-mesh): 52 s on 16 vCPUs (AMD EPYC).", "Together these used 24 vCPU-hours."]}}